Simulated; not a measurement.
{"formula": "Y5Sn13", "space_group": "Immm", "property": "relaxed structure and formation energy", "method": {"name": "r²SCAN", "program": "dft", "known_error": "On alloys and other crystals with few anions or none in our tests, it missed measured formation enthalpies by 0.05 eV per atom and volumes by 1.5% on average. Its competing phases and elements may have used any of our builds. Put on one zero, their energies agreed within 0.13 meV per atom in nine of ten, but about one magnetic run in fifty ended in another state."}, "notes": ["A learned potential took the relaxation's first steps, and DFT finished it. No distortion of lower symmetry was looked for, except any that an order of spins or orbitals brings, so the crystal may be unstable against one.", "The values with spin–orbit coupling rest on a further run, with no atom moved. All the others leave it out.", "The hull is built from a list of measured and predicted phases of these elements, in the same method. Most of those were relaxed by a learned potential and then loosely by DFT, which in a few left the potential's cell as it was.", "In our tests the cohesive energies of 22 transition metals missed by 0.4 eV per atom on average, and a compound carries its elements' errors in proportion.", "The states at the Fermi level are averaged over about 0.1 eV.", "A label such as Y1 counts that element's sites, in the structure's order.", "The formation energy is relative to hcp Y (ferromagnetic in r²SCAN, unlike the real metal; the moments lower that metal by about 40 meV per Y atom) and grey Sn.", "Our list of phases has no other structure of this formula, so none was compared.", "r²SCAN puts grey tin, the reference for Sn, about 0.1 eV per atom too far below white tin, the metal (against the real difference in Mehl et al., arXiv:2010.07168). So a metal's formation energy can be about 0.1 eV too high for each Sn atom, as our fit to measured intermetallics also finds, with a wide scatter. That changes its energy above the hull only where elemental Sn is a competing phase."], "values": {"formation_energy_eV_per_atom": -0.522, "energy_above_hull_meV_per_atom": 12, "cohesive_energy_eV_per_atom": 4.02, "band_gap_eV": 0.0, "states_at_fermi_level_per_eV_per_atom": 0.37, "unenhanced_sommerfeld_coefficient_mJ_per_K2_per_mol_of_atoms": 0.86, "density_g_per_cm3": 6.96, "volume_Å3_per_atom": 26.35, "magnetic_order": "none", "formation_energy_with_spin_orbit_eV_per_atom": -0.522, "band_gap_with_spin_orbit_eV": 0.0, "states_at_fermi_level_with_spin_orbit_per_eV_per_atom": 0.36, "dimensions_of_bonding": 3, "is_polar": false, "nearest_neighbours_Å": {"Sn–Sn": 2.89, "Y–Sn": 3.11}, "neighbours": {"Y1": "12 Sn (4 at 3.11, 4 at 3.38 and 4 at 3.39 Å) [cuboctahedron]", "Y2 and Y3": "10 Sn at 3.18 to 3.51 Å", "Sn1": "4 Y at 3.11 Å and 8 Sn (4 at 3.37 and 4 at 3.40 Å) [cuboctahedron]", "Sn2 and Sn6": "2 Sn at 2.95 Å and 6 Y at 3.18 to 3.51 Å", "Sn3 and Sn4": "5 Sn at 2.89 to 3.11 Å and 2 Y at 3.24 Å", "Sn5 and Sn7": "6 Sn at 3.11 to 3.40 Å and 4 Y at 3.30 to 3.39 Å"}, "lowest_mixture_of_other_formulas": [{"formula": "Y2Sn5", "space_group": "Pmmn", "share_of_atoms": 0.972, "formation_energy_eV_per_atom": -0.549, "structure_is_by_analogy": true}, {"formula": "Sn", "share_of_atoms": 0.028}], "energy_above_that_mixture_meV_per_atom": 12}, "structure": {"cell": {"a": 4.375, "b": 4.42, "c": 49.05}, "sites": [["Y", "2a", 0, 0, 0], ["Y", "4i", 0, 0, 0.3974], ["Y", "4j", 0.5, 0, 0.3279], ["Sn", "2c", 0.5, 0.5, 0], ["Sn", "4i", 0, 0, 0.1164], ["Sn", "4i", 0, 0, 0.2204], ["Sn", "4i", 0, 0, 0.2792], ["Sn", "4j", 0.5, 0, 0.0526], ["Sn", "4j", 0.5, 0, 0.1569], ["Sn", "4j", 0.5, 0, 0.4477]], "relaxed_in": "r²SCAN", "before_relaxation": {"source": "a guess, made by putting other elements into another crystal's structure, and relaxing or resizing it with learned potentials", "space_group": "Immm", "cell": {"a": 4.362, "b": 4.441, "c": 48.841}, "sites": [["Y", "2a", 0, 0, 0], ["Y", "4i", 0, 0, 0.3962], ["Y", "4j", 0.5, 0, 0.3281], ["Sn", "2c", 0.5, 0.5, 0], ["Sn", "4i", 0, 0, 0.1168], ["Sn", "4i", 0, 0, 0.22], ["Sn", "4i", 0, 0, 0.2791], ["Sn", "4j", 0.5, 0, 0.0535], ["Sn", "4j", 0.5, 0, 0.1582], ["Sn", "4j", 0.5, 0, 0.447]]}}, "notes_on_the_results": {"notes": ["The relaxed crystal is itself among the listed phases, one built by analogy with a form of Dy₅Sn₁₃.", "No moments survive from a start with parallel spins."]}, "run_times": {"relaxation_and_ground_state": ["The learned potential PET-MAD, first guess at the structure, which DFT may not use (18 atoms): 15 s on 4 vCPUs (AMD EPYC).", "r²SCAN single point, 2 runs (18 atoms): 22 s (81 k-points, light settings) and 41 s (48 k-points, spin-polarised) on 4 vCPUs (AMD EPYC).", "r²SCAN single point, 2 runs (18 atoms): 13 s (81 k-points, spin-polarised, light settings) and 15 s (240 k-points) on 16 vCPUs (AMD EPYC).", "r²SCAN relaxation (18 atoms, 81 k-points, 4 steps): 13 s on 16 vCPUs (AMD EPYC).", "r²SCAN single point with band energies (18 atoms, 121 k-points, bands at 117 k-points): 29 s on 16 vCPUs (AMD EPYC).", "r²SCAN single point with density of states (18 atoms, 49 k-points, 392-point k-mesh for the density of states): 20 s on 16 vCPUs (AMD EPYC).", "r²SCAN+SOC single point with density of states (18 atoms, 49 k-points, 392-point k-mesh for the density of states): 63 s on 16 vCPUs (AMD EPYC).", "Together these used 46 vCPU-minutes."]}}